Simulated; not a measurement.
{"formula": "Ca2BiAs", "space_group": "P4/mmm", "property": "orbital make-up of the electronic states", "method": {"name": "r²SCAN+rVV10, with Löwdin's projections of the states", "program": "our DFT code", "known_error": "In our tests on 61 crystals, our DFT code and VASP agreed within 0.05 eV on a centre and 1 point on a share nine times in ten, but another choice of orbitals often changes a share by 10 to 60% of itself, and typically moves a centre by 0.1 eV, or by 0.3 for an early metal's d and 0.7 for a metal's p."}, "notes": ["Our DFT code projects the states on free atoms' orbitals, made orthogonal by Löwdin's method, and our own script averages over energy, so counts and shares are approximate.", "A shell's centre is the mean energy of the middle 80% of its filled states, over all its element's atoms, and its marks are the means around their 10% and 90% points. Its count includes its share of the bonds, so a formally empty shell has one too.", "Energies are from the Fermi level, and states are counted down to −17 eV. A shell may have gaps between its marks, so its centre is a mean and needn't be a level. Weight in a distant band can pull a mark far out, and the centre too.", "Densities of states are of both spins, and are converged to about 5%, except beside narrow peaks and in dips. Those at the Fermi level are averaged over about 0.1 eV, so beside a steep edge they take in its tail.", "The rest of the states lies in shells that aren't named, such as most elements' outer s, or in no orbital, as between the atoms. Most metals' empty p shells aren't projected on, so their neighbours' counts and shares take in part of that weight.", "The empty d shell of Ca is projected on for the shares, and not for the counts.", "The d shell of Ca is wide enough to take in part of the neighbours' states, so its weight at the Fermi level can be too high.", "These states are calculated without spin–orbit coupling, which would split Bi 6p."], "structure": {"cell": {"a": 3.57, "c": 8.362}, "sites": [["Ca", "2g", 0, 0, 0.2896], ["Bi", "1c", 0.5, 0.5, 0], ["As", "1d", 0.5, 0.5, 0.5]], "relaxed_in": "r²SCAN+rVV10", "starting_structure": "a calculated one from the Alexandria database"}, "values": {"filled_shells": {"Bi 6s": {"electrons_per_atom": 1.9, "centre_eV": -10.87, "lower_mark_eV": -11.8, "upper_mark_eV": -7.9}, "Bi 6p": {"electrons_per_atom": 4.1, "centre_eV": -2.42, "lower_mark_eV": -4.0, "upper_mark_eV": -0.7}, "As 4s": {"electrons_per_atom": 1.8, "centre_eV": -10.36, "lower_mark_eV": -11.0, "upper_mark_eV": -8.1}, "As 4p": {"electrons_per_atom": 4.6, "centre_eV": -2.3, "lower_mark_eV": -3.7, "upper_mark_eV": -0.6}}, "states_at_the_fermi_level_per_eV_per_atom": 0.4, "mean_states_per_eV_per_atom_in_ranges_from_the_fermi_level": {"−1.5 to 0 eV": 0.48, "−0.3 to 0 eV": 0.38, "0 to 0.3 eV": 0.43, "0 to 1.5 eV": 0.32}, "shares_at_the_fermi_level_percent": {"As 4p": 49, "Bi 6p": 25, "Ca 3d": 21, "Bi 6s": 1, "As 4s": 1, "the rest": 3}, "states_at_the_fermi_level_per_eV_per_atom_of_its_element": {"Ca 3d": 0.17, "Bi 6s": 0.023, "Bi 6p": 0.39, "As 4s": 0.012, "As 4p": 0.78}}, "ground_state": {"method": "r²SCAN+rVV10", "program": "our DFT code", "energy_above_hull_meV_per_atom": 123, "magnetic_order": "none"}, "notes_on_the_results": {"notes": ["Within 1.5 eV of the Fermi level the density of states, per eV and atom and averaged over about 0.1 eV, is highest (0.61) at −1.10 eV. Within 1.5 eV of the Fermi level it is lowest (0.17) at +0.70 eV."]}, "run_times": {"this_property": ["Our DFT code, r²SCAN+rVV10 single point with density of states, 2 runs (4 atoms, 500 k-points, 2,592-point k-mesh for the density of states): 18 to 28 s each on 4 vCPUs.", "Of these, the runs added for the analysis of the shells (methods run: r²SCAN+rVV10) used 72 vCPU-seconds.", "Of these, the runs added for the analysis of the Fermi level (methods run: r²SCAN+rVV10) used 1.9 vCPU-minutes.", "A calculation may also rest on runs that weren't added for it."]}}